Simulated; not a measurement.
{"formula": "Ag5Au6Zn", "space_group": "C2/m", "property": "electric field gradients and quadrupole couplings", "method": {"name": "r²SCAN", "program": "dft", "known_error": "These runs use's own PAW data, which differ from the ground state's."}, "notes": ["The gradients are for atoms at rest. Vzz is the tensor's principal value of largest size. A coupling is the size of eQVzz/h, for the isotope's tabulated quadrupole moment Q (Stone, IAEA, INDC(NDS)-0833, 2021). A site's number counts its element's sites in the structure's order.", "Spin–orbit coupling is left out, which can move the gradients at and beside Au. In our tests it moved some heavy elements' by next to nothing, and Bi's in Bi₂Se₃ by over half."], "caution": "Some of these results are doubtful; see the notes after them.", "structure": {"cell": {"a": 9.487, "b": 8.688, "c": 5.066, "beta": 99.71}, "sites": [["Ag", "2a", 0, 0, 0], ["Ag", "4g", 0, 0.3336, 0], ["Ag", "4h", 0, 0.1681, 0.5], ["Au", "4i", 0.2542, 0, 0.741], ["Au", "8j", 0.2455, 0.3356, 0.751], ["Zn", "2d", 0, 0.5, 0.5]], "relaxed_in": "r²SCAN", "starting_structure": "a calculated one from the Alexandria database"}, "values": {"sites": {"Ag1": {"Vzz_1e21_V_per_m2": -3.2, "asymmetry": 0.29}, "Ag2": {"Vzz_1e21_V_per_m2": -4.64, "asymmetry": 0.13}, "Ag3": {"Vzz_1e21_V_per_m2": -4.08, "asymmetry": 0.34}, "Au1": {"Vzz_1e21_V_per_m2": 9.42, "asymmetry": 0.1, "Vzz_axis": "along a", "isotope": "197Au", "quadrupole_coupling_size_MHz": 125, "highest_NQR_line_MHz": 62.4}, "Au2": {"Vzz_1e21_V_per_m2": 8.09, "asymmetry": 0.27, "Vzz_axis": "at 40° to its shortest bond (to Ag)", "isotope": "197Au", "quadrupole_coupling_size_MHz": 107, "highest_NQR_line_MHz": 54.2}, "Zn": {"Vzz_1e21_V_per_m2": -2.13, "asymmetry": 0.02, "isotope": "67Zn", "quadrupole_coupling_size_MHz": 6.29, "highest_NQR_line_MHz": 1.89}}}, "ground_state": {"method": "r²SCAN", "program": "dft", "energy_above_hull_meV_per_atom": 42, "magnetic_order": "none"}, "notes_on_the_results": {"notes": ["By Löwdin's projections in the DFT code, Au1's d orbitals hold 9.79 electrons, and dxy + dx²−y² − (dxz + dyz)/2 − dz² is 0.00, with z along the axis of Vzz; Au2's d orbitals hold 9.79 electrons, and dxy + dx²−y² − (dxz + dyz)/2 − dz² is 0.00, with z along the axis of Vzz. These counts move charge from anions to cations, so they compare only between sites with like neighbours, and to about 0.03 electron. A positive imbalance makes Vzz more positive, but uneven p orbitals, which aren't counted, often outweigh it.", "The gradient at Au1 and Au2 is less sure than the known error says. Those of linear gold(I) were 11 to 38% too small, and those of square-planar gold(III) up to 1.9 mm/s off, most of all where the measured one is near zero.", "At Ag1, Ag2, Ag3 and Zn, a coarser mesh of k-points may change the gradient by up to a quarter, or by 0.04 × 10²¹ V/m² where it is small.", "The remaining notes are on the crystal's structure and ground state.", "Another structure of this formula, one from Alexandria in space group Cmmm, lies 29 meV per atom below the crystal."]}, "run_times": {"this_property": ["r²SCAN single point with electric field gradients (12 atoms, 1,008 k-points): 32 s on 16 vCPUs (Intel Xeon).", "r²SCAN single point with electric field gradients on a coarser k-mesh as a check (12 atoms, 500 k-points): 63 s on 4 vCPUs (Intel Xeon).", "r²SCAN single point (12 atoms, 500 k-points): 28 s on 16 vCPUs (Intel Xeon).", "Together these used 20 vCPU-minutes."]}}